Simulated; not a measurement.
{"formula": "Cs3RbMo2S8", "space_group": "P-3m1", "property": "spin–orbit splittings at the band edges", "method": {"name": "r²SCAN with spin–orbit coupling", "program": "dft", "known_error": "In our tests on 11 semiconductors with no atom heavier than tellurium, r²SCAN's split-off energies were typically 5% under the measured ones (in Carrier and Wei, arXiv:cond-mat/0403409), while its gaps are usually too narrow, and its spin splittings have had only one test against measurement (Sakano et al., arXiv:1205.3005)."}, "notes": ["The bands, and so the gap, were made self-consistent with spin–orbit coupling, with no atom moved.", "The crystal has an inversion, which with time reversal keeps every level twofold, so no band's spins are split.", "The remaining notes are on the crystal's structure and ground state.", "The gap in r²SCAN+rVV10 is typically 20 to 30% too narrow, by our tests."], "caution": "The crystal's structure or ground state is in some doubt; see the notes after the results.", "values": {"r²SCAN_gap_without_the_coupling_eV": 2.04, "r²SCAN_gap_with_the_coupling_eV": 2.03, "valence_top_at": "Γ", "conduction_bottom_at": "M", "valence_spin_splitting_meV": 0, "valence_spin_splitting_coefficient_α_eV_Å": 0, "conduction_spin_splitting_meV": 0, "conduction_spin_splitting_coefficient_α_eV_Å": 0}, "structure": {"cell": {"a": 7.4, "c": 10.088}, "sites": [["Cs", "1a", 0, 0, 0], ["Cs", "2d", "1/3", "2/3", 0.3517], ["Rb", "1b", 0, 0, 0.5], ["Mo", "2d", "1/3", "2/3", 0.7942], ["S", "2d", "1/3", "2/3", 1.0079], ["S", "6i", 0.173, 0.827, 0.7185]], "relaxed_in": "r²SCAN+rVV10", "starting_structure": "a calculated one from the Alexandria database"}, "ground_state": {"method": "r²SCAN+rVV10", "program": "dft", "energy_above_hull_meV_per_atom": 65, "magnetic_order": "none"}, "notes_on_the_results": {"notes": ["Without the coupling, neither edge is a threefold level that lies clear of the other bands, so no split-off energy is given.", "The remaining notes are on the crystal's structure and ground state.", "The crystal's relaxation moved far from the starting structure."]}, "run_times": {"this_property": ["r²SCAN single point, 2 runs (14 atoms): 13 s (18 k-points) and 22 s (100 k-points) on 4 vCPUs (Intel Xeon).", "r²SCAN single point with band energies, 2 runs (14 atoms, 18 k-points): 10 s (bands at 12 k-points) and 18 s (bands at 25 k-points) on 4 vCPUs (Intel Xeon).", "r²SCAN+SOC single point with band energies (14 atoms, 18 k-points, with a search for the band edges over many further k-points): 13 s on 16 vCPUs (Intel Xeon).", "Together these used 7.7 vCPU-minutes."]}}